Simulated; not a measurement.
{"formula": "GdFeO3", "space_group": "Pnma", "property": "relaxed structure and ground state", "method": {"name": "PBE+D3", "program": "dft", "in_general": "The crystal is relaxed with density functional theory in a plane-wave PAW code, using PBE+D3, with spin. That is PBE, a GGA functional, with the D3(BJ) correction for dispersion forces. DFT starts from a learned potential's guess (PET-MAD or PET-OMat) where that lies near the starting structure, and from the starting structure too where the guess goes far. A few collinear magnetic orders are tried wherever a moment survives, and the relaxation keeps the starting symmetry unless such an order lowers it. All this is at 0 K, for perfectly ordered crystals, without zero-point energy, spin–orbit coupling or a Hubbard U."}, "values": {"volume_Å3_per_atom": 11.46, "density_g_per_cm3": 7.57, "formation_energy_eV_per_atom": -2.449, "band_gap_eV": 0.57, "least_direct_gap_eV": 0.57, "magnetic_order": "antiferromagnetic", "net_spin_moment_μB_per_formula_unit": 0.0, "largest_atomic_spin_moment_μB": 6.78}, "structure": {"cell": {"a": 5.646, "b": 7.635, "c": 5.315}, "sites": [["Gd", "4c", 0.0684, 0.25, 0.4818], ["Fe", "4a", 0, 0, 0], ["O", "4c", 0.4658, 0.25, 0.6048], ["O", "8d", 0.1963, 0.5539, 0.6948]], "relaxed_in": "PBE+D3", "starting_structure": "a measured one from the Crystallography Open Database", "before_relaxation": {"space_group": "Pnma", "cell": {"a": 5.609, "b": 7.669, "c": 5.349}, "sites": [["Gd", "4c", 0.0629, 0.25, 0.4846], ["Fe", "4a", 0, 0, 0], ["O", "4c", 0.4569, 0.25, 0.6116], ["O", "8d", 0.1979, 0.5521, 0.696]]}}, "measured": ["Measured at an unlisted temperature: a = 5.609 Å, b = 7.669 Å and c = 5.349 Å (Blasco et al., Journal of Solid State Chemistry 179, 898, 2006; COD 1528359). The relaxed volume is 0.4% smaller. In the measured cell, the relaxed fractional coordinates put every atom within 0.07 Å of its measured place."], "notes_on_the_results": {"notes": ["Relaxed GdFeO₃: space group Pnma, 20 atoms in the primitive cell, 11.46 Å³ per atom, 7.57 g/cm³", "Neighbours: Gd has 8 O at 2.27 to 2.68 Å [1 more O at 3.17 Å]. Fe has 6 O (2 at 2.00, 2 at 2.01 and 2 at 2.04 Å) [FeO₆ octahedron]. O1 has 2 Fe at 2.00 Å (146° apart) and 2 Gd at 2.27 and 2.34 Å. O2 has 2 Fe at 2.01 and 2.04 Å (146° apart) and 3 Gd (1 at 2.31, 1 at 2.52 and 1 at 2.68 Å). The shortest Gd–Fe distance is 3.10 Å, Gd–Gd 3.75 Å and Fe–Fe 3.82 Å.", "Formation energy: −2.449 eV per atom, from hcp Gd (space group P6_3/mmc, antiferromagnetic in PBE+D3, unlike the real metal), ferromagnetic bcc Fe (space group Im-3m) and O₂ molecules.", "Magnetism: undecided, since the lowest states are too close to rank with confidence. One has a net moment of 3.5 μB per formula unit, and the results here are for another, which is antiferromagnetic, with no net moment. Fe spins are opposed in all of the Fe–Fe pairs at 3.82 Å and in all at 3.88 Å. Gd spins are opposed in all of the Gd–Gd pairs at 3.75 Å and in all at 3.90 Å. The spins form (011) layers 1.0 to 1.2 Å apart, two up and two down. The pairs of Fe spins that O bridges at over 140° are Fe–O–Fe at 3.82 Å (146°) and 3.88 Å (146°), all opposed. The moments within atomic spheres, whose radii are about 0.4 of each atom's shortest bond and so grow with it, are Gd ±6.78, Fe ±3.51 μB.", "This is the lowest state found from 50 collinear starts. On one structure close to the final one, rougher runs with fewer k-points give the states these energies in meV per Gd or Fe atom, by the share of pairs that are opposed: this order (all of Fe–Fe at 3.82 Å, all at 3.88 Å, all of Gd–Gd at 3.75 Å and half of Fe–Gd at 3.10 Å), −111; all of Fe–Fe at 3.82 Å, all at 3.88 Å, none of Gd–Gd at 3.75 Å and half of Fe–Gd at 3.10 Å, −111; none of Fe–Fe at 3.82 Å, all at 3.88 Å, all of Gd–Gd at 3.75 Å and all of Fe–Gd at 3.10 Å, −65; Fe opposed to Gd (none of Fe–Fe at 3.82 Å, none at 3.88 Å, none of Gd–Gd at 3.75 Å and all of Fe–Gd at 3.10 Å), −11.0; parallel, 0. With each relaxed and with the full k-points, this state lies 79 meV per Gd or Fe atom below parallel spins. The list leaves out further states, from −61 up. In the list, the states at −65, −11.0 and 0 are metals.", "Band gap (PBE+D3): 0.57 eV, direct, at the zone-boundary point k = (0, 0.5, 0.5). Here k is in the reciprocal axes of the conventional cell."]}, "run_times": {"this_calculation": ["PBE+D3 single point, 36 runs (20 atoms, spin-polarised): from 16 s (36 k-points) to 2.1 min (90 k-points, light settings) on 4 vCPUs, summing to 32 min.", "PBE+D3 single point, 35 runs (spin-polarised): from 11 s (20 atoms, 90 k-points, light settings) to 5.7 min (20 atoms, 420 k-points) on 16 vCPUs, summing to 53 min.", "PBE+D3 single point, 2 runs (20 atoms, spin-polarised): 2.0 min (180 k-points) and 3.1 min (200 k-points) on 32 vCPUs.", "PBE+D3 relaxation, 15 runs (20 atoms, spin-polarised): from 1.8 min (180 k-points, 9 steps) to 8.1 min (90 k-points, 8 steps) on 16 vCPUs, summing to 64 min.", "PBE+D3 single point with band energies, 2 runs (20 atoms, 180 k-points, spin-polarised): 39 s (bands at 15 k-points) and 82 s (bands at 166 k-points) on 16 vCPUs (AMD EPYC).", "s-dftd3, D3 dispersion energies at several volumes (20 atoms): 2 s on 4 vCPUs (AMD EPYC).", "Together these used 37 vCPU-hours."]}}